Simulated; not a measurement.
{"film": "amorphous In₂O₃", "defect": "two H in an oxygen vacancy", "method": "Plane-wave PAW DFT in VASP 6.6.1, with the potentials In_d, Ga_d_GW, Zn, O and H, at 450 eV, in a periodic amorphous cell of about 72 metal atoms, made self-consistent at the one k-point (¼, ¼, ¼). Each run begins with a rough one in PBEsol, which in a charged cell gives a BRMIX warning, as it starts from neutral atoms. Every run is a single point at a structure that r²SCAN relaxed in our DFT code, in a cell that a learned potential had quenched. A defect's structure is a minimum from a search about one site. It needn't be the lowest there, nor its charge the stable one. The cell has one defect for about 100 O, and a uniform background cancels any charge. Its O are matched to the perfect film's by the least movement, which also names any vacant site, and a distance from the defect is from the nearest of that site and its H. r²SCAN and LAK are meta-GGAs, and HSE06 is a screened hybrid. A shift is a core electron's binding energy, as XPS sees it, less its element's mean in the perfect cell. An initial-state shift has no hole, and is that of the depth of r²SCAN's 1s level, for the metals too. A shift with the hole comes from the cost in total energy of taking an electron from one atom's O 1s, In 3d, Ga 2p or Zn 2p shell and out of the cell, while the valence electrons relax, without spin, and the atoms and the other core electrons are held. That cost less the 1s level's depth is set against its mean over eight O, or two atoms of that metal, drawn at random from the perfect cell, and the difference is added to the initial-state shift. A defect's cell is aligned with the perfect one on the levels of the half of the atoms that lie furthest from the defect. The atoms described are any hydroxyl's O, the nearest metal to any H on metal and, where electrons are trapped, the nearby metal or pair of metals whose spheres gain most s electrons in r²SCAN. Beside an H, those must also match the metals that hold the electrons in our DFT code. If that leaves no O or no metal, the most changed one is added, which is that within 4 Å whose 1s level the defect moves most, up or down. In, Ga and Zn count as bonded to O within 2.65, 2.35 and 2.5 Å, and to H within 2.45, 2.2 and 2.25, and H to O within 1.3.", "film's_making": "The film is modelled by 7 cubic, periodic and stoichiometric cells of 180 atoms, with no surface and no hydrogen of their own. A learned potential cooled each from a melt, at 30 K/ps from 1,900 to 700 K, at no pressure. Most compositions were cooled more slowly, but those like this one then tend to crystallise. 5 more of this film's cells were dropped for beginning to crystallise. r²SCAN relaxed the cells to zero pressure, though a cube keeps a shear stress of about 1 GPa, and aged them: it put a vacancy (neutral, and +2) or a proton at each O, or a hydride beside each metal atom, relaxed, undid that and relaxed again, and kept any form that was over 0.04 eV lower with no O–O or metal–metal bond. A wider search can still find lower ones. A sputtered or ALD film isn't made so, and its structure may differ.", "known_errors": "An initial-state shift can have the wrong sign beside a defect: in our first 450 or so defects, r²SCAN's hole added 0.4 to 1.0 eV at a hydroxyl, and took 0.3 to 1.0 eV from a metal with trapped electrons, 0.2 ± 0.1 from a hydride's metal and 0.1 ± 0.2 from an O beside a vacancy. Beside a charged defect that was alone, with no free carriers, the shifts would be roughly 0.2 eV higher for each positive charge and lower for each negative one, which can be 100% of them, and that isn't added. The few drawn atoms leave the zero of the shifts with a hole unsure by about 0.04 eV, or 8% of a shift of 0.5 eV. In five defects' cells, a cutoff of 600 eV or four k-points moved r²SCAN's shifts by at most 0.01 eV, or 2% of their mean size. Between gases, such shifts were within about 5% of those of PySCF with all electrons, though each metal had only two or three gases. No larger cell was tried, and no second code has repeated a film.", "lab_check": "Against hydroxyls' measured O 1s shifts in eight crystalline hydroxides and oxyhydroxides, r²SCAN's were 14% (0.16 eV) off on average, mostly too small, which passes our bar of 25%. LAK's and HSE06's were 12% off. In amorphous InGaZnO₄, ZnGa₂O₄ and ZnAl₂O₄, seven separations of O 1s from a metal's line, less the same in that metal's own oxide, were 92% (0.23 eV) off in r²SCAN, which misses that bar, though the sources themselves scatter by 0.1 to 0.3 eV. The shifts of metal–metal bonds in GaSe and InSe had the right sign and were 33% too small, but are too few for a test. No shift at a vacancy or a hydride was checked.", "series": "XPS shifts: pairs of H in oxygen vacancies in amorphous In₂O₃", "cell": {"name": "cell 1, site 115", "atoms_with_no_defect": "In72 O108", "side_Å": 13.46, "film's_density_g/cm³": 6.77}, "charge": "0", "hydrogen_is": "two H on metals", "metals_about_the_vacant_site_in_the_perfect_film": "In4", "atoms_within_4_Å_of_the_defect_or_described_below,_by_their_numbers_in_this_cell,_xyz_in_Å": "the vacant site: -0.74 0.40 0.41; H 179: 0.00 0.00 0.00; H 180: -0.50 0.66 2.34; In 38: -1.64 1.98 2.38; In 6: 1.02 1.50 0.56; In 50: 0.29 -1.80 0.59; O 156: -2.63 0.65 3.94; O 157: 0.28 2.34 -1.29; In 37: -0.88 0.90 -2.39; O 147: 1.73 -0.93 2.08; O 129: 0.19 -0.94 -2.60; O 146: -0.96 -2.09 2.22; O 78: -0.13 3.21 1.24; O 124: 2.14 2.13 2.28; O 105: 1.00 -0.29 4.82; O 97: 2.12 -2.18 -0.42; O 166: -2.91 2.59 0.80; In 15: -2.71 -1.40 3.27; In 24: -0.99 0.29 5.45; O 138: 2.98 1.10 -0.15; O 91: -1.17 -2.95 -0.35; O 126: -2.50 2.11 -1.77; In 43: 2.63 0.42 3.43; In 30: 0.54 -2.22 3.67; In 67: -1.43 3.70 -0.57; O 86: -2.20 3.67 3.35; In 3: 2.16 -1.61 -2.46; O 133: -1.37 -1.81 4.90; In 19: 3.59 -0.99 0.67; In 4: -4.23 1.51 -0.52; O 172: -0.31 2.29 5.85; O 117: -4.29 -0.48 -1.09", "about_this_form": ["The perfect film here is a lower form of the cell, to which the search for this defect led, though the drawn atoms are the first form's.", "The film doesn't go back once this defect is undone, so its changes include a lasting rearrangement."], "atoms": [{"line": "O 1s of atom 157", "is": "the most changed O within 4 Å", "neighbours_(and_how_many_O_each_metal_has)": "In at 2.15 Å (5 O), In at 2.16 Å (4 O), In at 2.23 Å (5 O), In at 2.30 Å (7 O)", "from_the_defect_Å": 2.69, "in_the_perfect_film": "In at 2.16 Å (6 O), In at 2.17 Å (5 O), In at 2.18 Å (6 O), In at 2.27 Å (7 O)", "moved_from_there_Å": 0.13, "initial-state_shift_in_r²SCAN_eV": 0.33, "of_which_the_change_from_the_perfect_film_eV": 0.26, "shift_with_the_hole_eV": {"r²SCAN": 0.25, "LAK": 0.25, "HSE06": 0.25}}, {"line": "In 3d of atom 6", "is": "the nearest metal to an H on metal", "neighbours": "O at 2.13, 2.15, 2.16 and 2.17 Å; H at 1.89 Å; nearest metal In at 3.25 Å", "from_the_defect_Å": 1.89, "in_the_perfect_film": "O at 2.12, 2.16, 2.16, 2.19, 2.20 and 2.36 Å; nearest metal In at 3.13 Å", "moved_from_there_Å": 0.09, "initial-state_shift_in_r²SCAN_eV": 0.75, "of_which_the_change_from_the_perfect_film_eV": 0.58, "shift_with_the_hole_eV": {"r²SCAN": 0.55, "LAK": 0.57, "HSE06": 0.57}}, {"line": "In 3d of atom 38", "is": "the nearest metal to an H on metal", "neighbours": "O at 2.03, 2.12, 2.26 and 2.27 Å; H at 1.74 Å; nearest metal In at 3.15 Å", "from_the_defect_Å": 1.74, "in_the_perfect_film": "O at 2.09, 2.11, 2.13, 2.15 and 2.29 Å; nearest metal In at 3.13 Å", "moved_from_there_Å": 0.42, "initial-state_shift_in_r²SCAN_eV": 0.48, "of_which_the_change_from_the_perfect_film_eV": -0.05, "shift_with_the_hole_eV": {"r²SCAN": 0.35, "LAK": 0.35, "HSE06": 0.36}}], "other_atoms_within_4_Å": {"columns": "the atom (and its neighbours), its distance from the defect in Å, its initial-state shift in r²SCAN, and the change in that from the perfect film, in eV", "rows": ["In 50 (4 O and 1 H, was 5 O) 1.92 0.54 0.26", "O 156 (In4) 2.66 0.97 -0.14", "In 37 (5 O, was 6 O) 2.70 0.09 0.17", "O 147 (In4) 2.75 0.13 -0.03", "O 129 (In3) 2.77 -0.12 -0.12", "O 146 (In4) 2.79 0.01 -0.04", "O 78 (In4) 2.80 0.05 -0.08", "O 124 (In4) 3.02 0.17 0.16", "O 105 (In4) 3.06 0.68 -0.01", "O 97 (In4) 3.06 0.81 0.16", "O 166 (In4) 3.12 0.43 0.16", "In 15 (5 O) 3.16 0.19 0.17", "In 24 (5 O, was 6 O) 3.18 0.54 0.06", "O 138 (In4) 3.18 0.24 0.14", "O 91 (In3) 3.19 0.11 0.12", "O 126 (In4) 3.28 0.29 0.19", "In 43 (5 O) 3.33 0.22 -0.08", "In 30 (7 O, was 6 O) 3.34 0.22 -0.09", "In 67 (7 O) 3.51 0.13 -0.08", "O 86 (In3) 3.60 -0.17 0.18", "In 3 (5 O) 3.65 0.16 -0.01", "O 133 (In4) 3.66 0.12 -0.10", "In 19 (6 O) 3.78 -0.12 0.03", "In 4 (5 O) 3.79 0.23 0.08", "O 172 (In4) 3.88 0.44 0.19", "O 117 (In3) 3.96 -0.12 0.04"]}, "initial-state_shifts_in_r²SCAN_of_the_cell's_107_O": {"mean_change_from_the_perfect_film_of_the_17_within_4_Å_eV": 0.06, "greatest_eV": {"here": 0.97, "at_the_same_sites_in_the_perfect_film": 1.11}, "number_over_+0.8_eV": {"here": 2, "at_the_same_sites_in_the_perfect_film": 1}}, "mean_seconds_for_one_hole_on_16_vCPUs,_with_the_last_two_starting_from_r²SCAN's_orbitals": {"the start in PBEsol": 243, "r²SCAN": 394, "LAK": 572, "HSE06": 2298}, "run_times": ["r²SCAN ground state, with core levels and field gradients, in VASP, 2 runs (180 to 181 atoms): 555 to 692 s each on 16 vCPUs (AMD EPYC).", "single points with a core hole in r²SCAN, then LAK, then HSE06, in VASP, 3 runs (181 atoms): 3,114 to 4,125 s each on 16 vCPUs (AMD EPYC, Intel Xeon).", "LAK ground state, with core levels and field gradients, in VASP (181 atoms): 1,208 s on 16 vCPUs (AMD EPYC).", "HSE06 ground state, with core levels and field gradients, in VASP (181 atoms): 2,774 s on 16 vCPUs (AMD EPYC)."]}